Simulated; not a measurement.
{"series": "Pd adatoms at steps of Mg", "what_changes": "the step", "about": "These values are gathered from the members' own records, and the series may have further members that aren't given here. A pair of members is compared in the methods that have both. The methods disagree on it if two put it in opposite orders, each by more than any stated margin, and it's otherwise too close to tell if one is within that margin. Signs are counted likewise. A percentage is null where the mean size is within the margin. Agreement between methods doesn't show that they're right.", "quantities": [{"quantity": "barrier for hopping along the step's foot, in eV", "methods_and_checks": ["Plane-wave PAW in the DFT code. Sites and paths were searched on a learned potential that was corrected to each member's first method, and were converged in every semilocal one, while any hybrid's values are single points. The steps lie only four to six rows apart, and wider terraces weren't tried. That, the slab's thinness and its k-mesh can each move a small value by a large part of itself. A barrier for hopping is the highest saddle on the lowest route that was found from the adatom's lowest site to a copy of it, less that site's energy. Against 5 measured barriers along steps, r²SCAN+rVV10's median error is 35% (0.27 eV), and against 10 measured Ehrlich–Schwoebel barriers it is 0.15 eV (120% of their mean size), with 0.68 eV the worst. PBEsol's are 39% and 136%, and RPBE's 30% and 98%. Always guessing the median measured value would err by 18% and 0.05 eV (44%), so both miss our marks. It was noticed afterwards that one measured descent probably counts from a trap at the step's brink. Counted so, r²SCAN+rVV10's median error falls to 0.10 eV (85%), which still misses. Real steps have kinks, at which descent can be easier."], "members": [{"member": "a B step (with a triangular microfacet) of Mg(0001)", "note": "Its own record lists a doubt, and the adatom is only metastable on the surface.", "r²SCAN+rVV10": 0.306, "PBEsol": 0.336, "RPBE": 0.296}, {"member": "an A step (with a square microfacet) of Mg(0001)", "note": "Its own record lists a doubt, and the adatom is only metastable on the surface.", "r²SCAN+rVV10": 0.695, "PBEsol": 0.686, "RPBE": 0.586}], "agreement": {"margin": 0.02, "all methods": {"on_each_member's_sign": {"agree": 2, "disagree": 0}, "on_each_pair's_order": {"agree": 1, "disagree": 0}}, "PBEsol against r²SCAN+rVV10": {"on_each_member's_sign": {"agree": 2, "disagree": 0}, "on_each_pair's_order": {"agree": 1, "disagree": 0}, "mean_difference": 0.0105, "mean_absolute_difference_as_percent_of_the_mean_size": 3.9, "mean_absolute_difference_in_changes_between_members_as_percent_of_their_mean_size": 10.0}, "RPBE against r²SCAN+rVV10": {"on_each_member's_sign": {"agree": 2, "disagree": 0}, "on_each_pair's_order": {"agree": 1, "disagree": 0}, "mean_difference": -0.0595, "mean_absolute_difference_as_percent_of_the_mean_size": 11.9, "mean_absolute_difference_in_changes_between_members_as_percent_of_their_mean_size": 25.4}}}, {"quantity": "Ehrlich–Schwoebel barrier, by a hop, in eV", "methods_and_checks": ["Plane-wave PAW in the DFT code. Sites and paths were searched on a learned potential that was corrected to each member's first method, and were converged in every semilocal one, while any hybrid's values are single points. The steps lie only four to six rows apart, and wider terraces weren't tried. That, the slab's thinness and its k-mesh can each move a small value by a large part of itself. An Ehrlich–Schwoebel barrier is the descent's saddle less that of the terrace's hop. Against 5 measured barriers along steps, r²SCAN+rVV10's median error is 35% (0.27 eV), and against 10 measured Ehrlich–Schwoebel barriers it is 0.15 eV (120% of their mean size), with 0.68 eV the worst. PBEsol's are 39% and 136%, and RPBE's 30% and 98%. Always guessing the median measured value would err by 18% and 0.05 eV (44%), so both miss our marks. It was noticed afterwards that one measured descent probably counts from a trap at the step's brink. Counted so, r²SCAN+rVV10's median error falls to 0.10 eV (85%), which still misses. Real steps have kinks, at which descent can be easier."], "members": [{"member": "a B step (with a triangular microfacet) of Mg(0001)", "note": "Its own record lists a doubt, and the adatom is only metastable on the surface.", "r²SCAN+rVV10": 0.631, "PBEsol": 0.556, "RPBE": 0.514}, {"member": "an A step (with a square microfacet) of Mg(0001)", "note": "Its own record lists a doubt, and the adatom is only metastable on the surface.", "r²SCAN+rVV10": 0.686, "PBEsol": 0.684, "RPBE": 0.512}], "agreement": {"margin": 0.02, "all methods": {"on_each_member's_sign": {"agree": 2, "disagree": 0}, "on_each_pair's_order": {"agree": 0, "disagree": 0, "too_close_to_tell": 1}}, "PBEsol against r²SCAN+rVV10": {"on_each_member's_sign": {"agree": 2, "disagree": 0}, "on_each_pair's_order": {"agree": 1, "disagree": 0}, "mean_difference": -0.0385, "mean_absolute_difference_as_percent_of_the_mean_size": 5.8, "mean_absolute_difference_in_changes_between_members_as_percent_of_their_mean_size": 132.7}, "RPBE against r²SCAN+rVV10": {"on_each_member's_sign": {"agree": 2, "disagree": 0}, "on_each_pair's_order": {"agree": 0, "disagree": 0, "too_close_to_tell": 1}, "mean_difference": -0.146, "mean_absolute_difference_as_percent_of_the_mean_size": 22.1, "mean_absolute_difference_in_changes_between_members_as_percent_of_their_mean_size": 103.6}}}, {"quantity": "Ehrlich–Schwoebel barrier, by exchange, in eV", "methods_and_checks": ["Plane-wave PAW in the DFT code. Sites and paths were searched on a learned potential that was corrected to each member's first method, and were converged in every semilocal one, while any hybrid's values are single points. The steps lie only four to six rows apart, and wider terraces weren't tried. That, the slab's thinness and its k-mesh can each move a small value by a large part of itself. An Ehrlich–Schwoebel barrier is the descent's saddle less that of the terrace's hop. Against 5 measured barriers along steps, r²SCAN+rVV10's median error is 35% (0.27 eV), and against 10 measured Ehrlich–Schwoebel barriers it is 0.15 eV (120% of their mean size), with 0.68 eV the worst. PBEsol's are 39% and 136%, and RPBE's 30% and 98%. Always guessing the median measured value would err by 18% and 0.05 eV (44%), so both miss our marks. It was noticed afterwards that one measured descent probably counts from a trap at the step's brink. Counted so, r²SCAN+rVV10's median error falls to 0.10 eV (85%), which still misses. Real steps have kinks, at which descent can be easier."], "members": [{"member": "a B step (with a triangular microfacet) of Mg(0001)", "note": "Its own record lists a doubt, and the adatom is only metastable on the surface.", "r²SCAN+rVV10": -0.231, "RPBE": -0.178}, {"member": "an A step (with a square microfacet) of Mg(0001)", "note": "Its own record lists a doubt, and the adatom is only metastable on the surface.", "r²SCAN+rVV10": -0.195, "PBEsol": -0.269, "RPBE": -0.159}], "agreement": {"margin": 0.02, "all methods": {"on_each_member's_sign": {"agree": 2, "disagree": 0}, "on_each_pair's_order": {"agree": 0, "disagree": 0, "too_close_to_tell": 1}}, "RPBE against r²SCAN+rVV10": {"on_each_member's_sign": {"agree": 2, "disagree": 0}, "on_each_pair's_order": {"agree": 0, "disagree": 0, "too_close_to_tell": 1}, "mean_difference": 0.0445, "mean_absolute_difference_as_percent_of_the_mean_size": 20.9, "mean_absolute_difference_in_changes_between_members_as_percent_of_their_mean_size": 47.2}}}, {"quantity": "energy at the step's foot, from the terrace, in eV", "methods_and_checks": ["Plane-wave PAW in the DFT code. Sites and paths were searched on a learned potential that was corrected to each member's first method, and were converged in every semilocal one, while any hybrid's values are single points. The steps lie only four to six rows apart, and wider terraces weren't tried. That, the slab's thinness and its k-mesh can each move a small value by a large part of itself. It is negative where the step's foot binds the adatom more strongly than the terrace does. It wasn't checked against measurements."], "members": [{"member": "a B step (with a triangular microfacet) of Mg(0001)", "note": "Its own record lists a doubt, and the adatom is only metastable on the surface.", "r²SCAN+rVV10": -0.926, "PBEsol": -0.917, "RPBE": -0.746}, {"member": "an A step (with a square microfacet) of Mg(0001)", "note": "Its own record lists a doubt, and the adatom is only metastable on the surface.", "r²SCAN+rVV10": -0.93, "PBEsol": -0.953, "RPBE": -0.758}], "agreement": {"margin": 0.02, "all methods": {"on_each_member's_sign": {"agree": 2, "disagree": 0}, "on_each_pair's_order": {"agree": 0, "disagree": 0, "too_close_to_tell": 1}}, "PBEsol against r²SCAN+rVV10": {"on_each_member's_sign": {"agree": 2, "disagree": 0}, "on_each_pair's_order": {"agree": 0, "disagree": 0, "too_close_to_tell": 1}, "mean_difference": -0.007, "mean_absolute_difference_as_percent_of_the_mean_size": 1.7, "mean_absolute_difference_in_changes_between_members_as_percent_of_their_mean_size": null}, "RPBE against r²SCAN+rVV10": {"on_each_member's_sign": {"agree": 2, "disagree": 0}, "on_each_pair's_order": {"agree": 0, "disagree": 0, "too_close_to_tell": 1}, "mean_difference": 0.176, "mean_absolute_difference_as_percent_of_the_mean_size": 19.0, "mean_absolute_difference_in_changes_between_members_as_percent_of_their_mean_size": null}}}, {"quantity": "adsorption energy at the step's foot, in eV", "methods_and_checks": ["Plane-wave PAW in the DFT code. Sites and paths were searched on a learned potential that was corrected to each member's first method, and were converged in every semilocal one, while any hybrid's values are single points. The steps lie only four to six rows apart, and wider terraces weren't tried. That, the slab's thinness and its k-mesh can each move a small value by a large part of itself. An adsorption energy is from the clean slab and the free atom, and is negative where the atom binds. Against 26 measured adsorption energies of metal atoms, nearly all on metals, r²SCAN+rVV10's median error is 26% (0.53 eV; always guessing the measured median gives 15%), and it binds too strongly in 21. That misses our mark of 10%."], "members": [{"member": "a B step (with a triangular microfacet) of Mg(0001)", "note": "Its own record lists a doubt, and the adatom is only metastable on the surface.", "r²SCAN+rVV10": -4.89, "PBEsol": -4.974, "RPBE": -3.937}, {"member": "an A step (with a square microfacet) of Mg(0001)", "note": "Its own record lists a doubt, and the adatom is only metastable on the surface.", "r²SCAN+rVV10": -4.959, "PBEsol": -5.044, "RPBE": -3.989}], "agreement": {"margin": 0.02, "all methods": {"on_each_member's_sign": {"agree": 2, "disagree": 0}, "on_each_pair's_order": {"agree": 1, "disagree": 0}}, "PBEsol against r²SCAN+rVV10": {"on_each_member's_sign": {"agree": 2, "disagree": 0}, "on_each_pair's_order": {"agree": 1, "disagree": 0}, "mean_difference": -0.0845, "mean_absolute_difference_as_percent_of_the_mean_size": 1.7, "mean_absolute_difference_in_changes_between_members_as_percent_of_their_mean_size": 1.4}, "RPBE against r²SCAN+rVV10": {"on_each_member's_sign": {"agree": 2, "disagree": 0}, "on_each_pair's_order": {"agree": 1, "disagree": 0}, "mean_difference": 0.961, "mean_absolute_difference_as_percent_of_the_mean_size": 19.5, "mean_absolute_difference_in_changes_between_members_as_percent_of_their_mean_size": 24.6}}}]}